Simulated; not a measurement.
{"formula": "C5H11MnNO6", "space_group": "Cc", "property": "surface energy and band edges", "of": {"face": "(1 0 -1)", "terminations": ["H, with O at 0.40 Å, C (out of CO) at 0.77 Å and H at 1.05 Å beneath it as cut", "H, with O (out of CO) at 0.23 Å, C at 0.65 Å, H at 0.75 Å and 2 H at 1.54 Å beneath it as cut"]}, "method": {"name": "r²SCAN+U+rVV10 (U = 1.7 eV on Mn) on a slab", "program": "dft"}, "notes": ["The cut isn't flat, but goes round some atoms.", "The cut breaks 3.9 Mn–O (2.16 to 2.20 Å) bonds per nm², for the two new faces together.", "The slab's two sides differ, so its energy and stress are their means, and any pair of numbers is in the order of the terminations.", "With a U, the d or f electrons at a face may have several states, and no other was sought.", "The slab is bare and stoichiometric. A learned potential (PET-OMat) chose its cut.", "The remaining notes are on the crystal's structure and ground state.", "In our tests on oxides of divalent Mn or Ni, the gap in r²SCAN with a U was mostly too narrow, by up to 1.8 eV.", "r²SCAN+U+rVV10 can choose the wrong magnetic order, or give one to a crystal that really has none."], "caution": "Some of these results are doubtful; see the notes after them.", "values": {"mean_surface_energy_J_per_m2": null, "ionisation_energy_eV": null, "electron_affinity_eV": null}, "structure": {"cell": {"a": 14.338, "b": 8.313, "c": 8.728, "beta": 121.8}, "sites": [["N", "4a", 0.0039, 0.1976, 0.0073], ["H", "4a", 0.0116, 0.3926, 0.8612], ["H", "4a", 0.0631, 0.2072, 0.8339], ["H", "4a", 0.0535, 0.336, 0.5186], ["H", "4a", 0.114, 0.3622, 0.199], ["H", "4a", 0.1129, 0.1676, 0.2863], ["H", "4a", 0.1766, 0.1968, 0.1595], ["H", "4a", 0.2701, 0.0425, 1.0295], ["H", "4a", 0.2964, 0.4369, 0.4468], ["H", "4a", 0.4179, 0.2626, 0.2275], ["H", "4a", 0.4418, 0.2531, 0.5212], ["H", "4a", 0.4914, 0.4265, 0.49], ["Mn", "4a", 0.3025, 0.2514, 0.7679], ["C", "4a", 0.0544, 0.2031, 0.5201], ["C", "4a", 0.1094, 0.2331, 0.1755], ["C", "4a", 0.2655, 0.4752, 0.005], ["C", "4a", 0.3298, 0.0281, 0.514], ["C", "4a", 0.4984, 0.2368, 0.3451], ["O", "4a", 0.1448, 0.1317, 0.6037], ["O", "4a", 0.2515, 0.3331, 0.948], ["O", "4a", 0.2467, 0.4752, 0.622], ["O", "4a", 0.3572, 0.1644, 0.5899], ["O", "4a", 0.3663, 0.03, 0.9237], ["O", "4a", 0.4629, 0.3682, 0.9358]], "relaxed_in": "r²SCAN+U+rVV10 (U = 1.7 eV on Mn)", "starting_structure": "a measured one from the Crystallography Open Database", "slab": {"atoms": 240, "thickness_A": 21.7, "surface_cell": {"a": 8.31, "b": 12.24, "gamma": 90.0}}}, "ground_state": {"method": "r²SCAN+U+rVV10", "program": "dft", "energy_above_hull_meV_per_atom": 120, "magnetic_order": "antiferromagnetic"}, "notes_on_the_results": {"notes": ["As cut, the slab has an electric field inside, from a polar cut or from charge that passes between its sides, and it wasn't relaxed. Another termination of this face needn't have one. Such a field tilts a slab's levels, and makes its energy depend on its thickness. So its figures are unreliable, and none is given as a value.", "The remaining notes are on the crystal's structure and ground state.", "In rougher runs, whose k-points may differ, another magnetic order lies only 2.3 meV per Mn above the one that is given, and has a gap in r²SCAN+U+rVV10 that is about 0.4 eV narrower."], "on_the_method": {"known_error": "None applies, since it gives no value."}}, "run_times": {"this_property": ["The learned potential PET-OMat, first guess at the structure, which DFT may not use (48 atoms): 16 s on 4 vCPUs (AMD EPYC).", "The learned potential PET-OMat, screening and relaxations of candidate slabs, 8 runs: from 12 s (at most 96 atoms) to 18 min (at most 200 atoms, 7 faces) on 16 vCPUs, summing to 65 min.", "r²SCAN+U+rVV10 single point, 20 runs (spin-polarised): from 15 s (48 atoms, 36 k-points) to 28 min (144 atoms, 49 k-points, cell with vacuum) on 16 vCPUs (AMD EPYC), summing to 76 min.", "r²SCAN+U+rVV10 single point with band energies (48 atoms, 16 k-points, bands at 1 k-point, spin-polarised): 14 s on 16 vCPUs (AMD EPYC).", "HSE06 single point with band energies (48 atoms, 16 k-points, bands at 3 k-points, spin-polarised): 75 s on 16 vCPUs (AMD EPYC).", "Together these used 38 vCPU-hours.", "These runs were for 9 cuts of its faces together."]}}